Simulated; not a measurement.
{"formula": "ScMg3", "space_group": "P6_3/mmc", "property": "Bader charges", "method": {"name": "r²SCAN, with Bader's analysis of the density", "program": "our DFT code", "known_error": "In our tests on over 100 crystals, our DFT code's and VASP's mean charges of an element differed by 0.01 e in the median, and by about 0.3 e at most, in perchlorates, where our DFT code's match a calculation with all the electrons."}, "notes": ["A Bader charge is not an oxidation state: in a salt it's usually smaller, and in an alloy it also counts how the atoms share the space.", "Our own script averages the atoms' charges, and gives any maximum of the density on a bond between two like atoms of a non-metal or metalloid to those atoms.", "Electrons between the atoms, as in an electride, count as an atom's unless the density has a maximum there."], "caution": "Some of these results are doubtful; see the notes after them.", "structure": {"cell": {"a": 6.433, "c": 5.092}, "sites": [["Sc", "2c", "1/3", "2/3", 0.25], ["Mg", "6h", 0.8336, 0.6672, 0.25]], "relaxed_in": "r²SCAN", "starting_structure": "a calculated one from the Alexandria database"}, "values": {"mean_charges_e": {"Sc": 0.91, "Mg": null}, "mean_basin_volumes_Å3": {"Sc": 18.6, "Mg": 22.9}, "electrons_outside_the_atoms_per_formula_unit": null}, "ground_state": {"method": "r²SCAN", "program": "our DFT code", "energy_above_hull_meV_per_atom": 0, "magnetic_order": "none"}, "notes_on_the_results": {"notes": ["The density has maxima away from the nuclei, whose 0.42 electrons per formula unit belong to no atom.", "Some are so faint that a small change of the density could remove them. Mg has −0.16 e with them and about −0.30 without, so its charge is not settled.", "The basins leave out 4% of the cell, where the density is under 0.001 electrons per bohr³ or belongs to no atom.", "The remaining notes are on the crystal's structure and ground state.", "The crystal's relaxation began in space group Cmcm with 8 atoms in the primitive cell, and ended within 0.03 Å of the higher symmetry of space group P6_3/mmc."]}, "run_times": {"this_property": ["Our DFT code, r²SCAN single point with Bader charges (8 atoms, 504 k-points): 22 s on 4 vCPUs (AMD EPYC)."]}}